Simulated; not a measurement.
{"formula": "BaCu2ZrS4", "space_group": "I222", "property": "band gap under pressure", "method": {"name": "r²SCAN, from cells of slightly less and more volume with the shape and atoms relaxed, at 0 K", "program": "dft", "known_error": "In our tests of r²SCAN on nine mostly stiff crystals without moments, the gap's dE/d ln V was on average 1.0 eV from the measured one and its dE/dP 7 meV per GPa, though a soft crystal's error per GPa can be many times that."}, "notes": ["The remaining notes are on the crystal's structure and ground state.", "r²SCAN puts Cu's and Ag's filled d levels too high, so such a compound's gap is typically 0.6 to 1.1 eV too narrow, and can close."], "structure": {"cell": {"a": 6.176, "b": 7.505, "c": 8.335}, "sites": [["Ba", "2a", 0, 0, 0], ["Cu", "4j", 0, 0.5, 0.1497], ["Zr", "2c", 0, 0, 0.5], ["S", "8k", 0.2252, 0.1794, 0.3236]], "relaxed_in": "r²SCAN", "starting_structure": "a calculated one from the Alexandria database"}, "values": {"gap_slope_with_pressure_meV_per_GPa": -120, "gap_slope_with_log_volume_eV": 3.88, "least_direct_gap_slope_with_log_volume_eV": 2.25, "hydrostatic_bulk_modulus_GPa": 32.5}, "ground_state": {"method": "r²SCAN", "program": "dft", "energy_above_hull_meV_per_atom": 93, "band_gap_eV": 1.44, "magnetic_order": "none"}, "notes_on_the_results": {"notes": ["With 2% less and more volume (steps of 0.02 in ln V), and the shape and atoms relaxed, the pressure changes by +0.68 and −0.62 GPa, which is a bulk modulus of 32.5 GPa. Each 1% of volume changes a by 0.14%, b by 0.52% and c by 0.35%.", "The r²SCAN gap changes by −80 meV when squeezed and by +75 meV when stretched, so dE/d ln V is 3.88 eV and dE/dP is −119.5 meV per GPa.", "The least direct gap changes by −47 meV when squeezed and by +43 meV when stretched, so its dE/d ln V is 2.25 eV and its dE/dP is −69.3 meV per GPa."]}, "run_times": {"this_property": ["r²SCAN relaxation in a fixed cell, 6 runs (8 atoms, 6×6×6 k-mesh): from 7 s (1 step) to 17 s (4 steps) on 16 vCPUs (AMD EPYC), summing to 72 s.", "r²SCAN single point with band energies, 3 runs (8 atoms, 45 k-points, bands at 39 k-points): 19 to 20 s each on 4 vCPUs (AMD EPYC), summing to 58 s.", "Together these used 23 vCPU-minutes."]}}